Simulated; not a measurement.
{"formula": "NaCaPt2P2", "space_group": "Pmc2_1", "property": "plasma frequency and Fermi velocity", "method": {"name": "r²SCAN", "program": "The DFT code and BoltzTraP2 26.3.1", "known_error": "In our tests on 28 metals, its plasma frequencies missed the measured ones by 13% in the median and were mostly too high, most of all in the magnets Fe and FeSn, at 1.7 and 2.6 times the measured."}, "notes": ["BoltzTraP2 interpolated the bands from 400 irreducible k-points. The sums over the Fermi surface are at 300 K, without spin–orbit coupling. The plasma frequency is Drude's, unscreened. All electrons are taken to have one mean free path λ, which isn't calculated. Correlations that make electrons heavier are left out."], "values": {"plasma_frequency_eV": 2.71, "rms_fermi_velocity_1e5_m_per_s": 4.16, "resistivity_times_mean_free_path_1e-16_ohm_m2": 28.9, "lowest_plasma_frequency_eV": 2.35, "highest_plasma_frequency_eV": 2.98, "resistivity_times_mean_free_path_along_best_axis_1e-16_ohm_m2": 23.9, "resistivity_times_mean_free_path_along_worst_axis_1e-16_ohm_m2": 35.9}, "structure": {"cell": {"a": 4.41, "b": 8.203, "c": 6.503}, "sites": [["Na", "2a", 0, 0.129, 0], ["Ca", "2a", 0, 0.4119, 0.4319], ["Pt", "2b", 0.5, 0.1634, 0.37], ["Pt", "2b", 0.5, 0.3431, 0.7465], ["P", "2b", 0.5, 0.0732, 0.6958], ["P", "2b", 0.5, 0.38, 0.1173]], "relaxed_in": "r²SCAN", "starting_structure": "a calculated one, made by putting other elements into a structure from the Materials Project or the Crystallography Open Database and relaxing it with the learned potential PET-OMat"}, "ground_state": {"method": "r²SCAN", "program": "dft", "energy_above_hull_meV_per_atom": 16, "magnetic_order": "none"}, "notes_on_the_results": {"notes": ["The plasma frequency is 2.98 eV along c, 2.76 along b and 2.35 along a, with a root mean square of 2.71. On their own k-mesh, these sums have 0.32 states per eV and atom at the Fermi level.", "The resistivity times λ is 23.9 × 10⁻¹⁶ Ω m² along c, 29.1 along b and 35.9 along a, with a harmonic mean of 28.9."]}, "run_times": {"this_property": ["r²SCAN single point with band energies, 5 runs (12 atoms, 200 k-points): from 18 s (bands at 69 k-points) to 41 s (bands at 320 k-points) on 16 vCPUs (Intel Xeon), summing to 2.5 min.", "BoltzTraP2, band interpolation and Boltzmann transport, 3 runs (12 atoms, 4 bands): from 3 s (168 irreducible k-points) to 5 s (69 irreducible k-points) on 4 vCPUs (AMD EPYC), summing to 12 s.", "Together these used 41 vCPU-minutes."]}}